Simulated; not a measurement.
{"material": "amorphous SiO₂/largely crystalline HfO₂ with an oxide layer of 75% Sr and 25% Ca", "family": "dipole layers between amorphous silica and largely crystalline hafnia", "design": {"dopant": "Sr", "codopant": "Ca", "share": 25}, "added_cations_1e14_per_cm2": {"Ca": 1.81, "Sr": 5.44}, "method": "Learned potentials made this structure. NEP89 quenched the two films, and PET-MAD relaxed them, and then, with every mass set to 25 u, melted the middle of the stack at 5000 K, held it at 3200 K for 4.5 ps, cooled it to 1400 K in 9 ps and then to 100 K, and relaxed it. r²SCAN at 500 eV (PAW, Γ point, dipole correction) then relaxed it for up to 12 steps, towards 0.12 eV/Å. Atoms tagged 0 stayed where the potentials put them, and those tagged 2 moved as one body. The undoped stacks' and crystalline oxides' values were calculated beforehand in the DFT code, with the same PAW files. A threshold shift is the vacuum step of a blank, which is the same stack with a layer of HfO₂, less this stack's.", "check_against_measurements": "This method missed its check: for six elements, differences between mean shifts were 0.32 V off, where 0.25 was allowed and predicting no change gives 0.44. That supports a large change's direction, and not its size. The other quantities are unchecked. No measured shift was compared for Ca. Measured with Sr alone, in other stacks: the most negative of five caps of unknown dose (Kirsch et al., Applied Physics Letters, 2008), whose shifts were 0.25 to 0.6 V in size (Sivasubramani et al., VLSI Symposium 2007).", "limits": "There is no silicon channel, gate metal or fixed charge, and the layer was put at the interface by hand. The potentials have no explicit long-range electrostatics. PET-MAD's energies favour large dipoles more than r²SCAN's do, so it probably exaggerates differences between layers. The slab's free faces can set its gap. The melt's height is fixed by an assumed volume for each oxide, which the added thickness mostly repeats.", "note": "This is one small glass. Its step scatters from glass to glass by 0.6 to 1.2 V, depending on the layer, so only the mean of many is a prediction. A state's shares are as the DFT code divides it among the atoms, and another division would give other shares.", "zero_of_the_shifts": "The blank only adds HfO₂ to HfO₂, which should shift nothing, yet its vacuum step lies 0.26 ± 0.05 V from that of the stack with no layer, for an unknown cause. So the zero of these shifts is unsure by about that much, and those from the blank were mostly more negative than the measured ones.", "threshold_shift_of_all_cells_V": {"mean": -1.085, "standard_error": 0.088, "cells": 127, "mean_from_the_stack_with_no_layer": -0.816}, "r2SCAN": {"vacuum_step_hafnia_less_silica_eV": -1.374, "slab_gap_eV": 4.129, "highest_filled_state_shares": {"O": 0.94, "Si": 0.04, "Hf": 0.0, "Sr": 0.02, "Ca": 0.0}, "lowest_empty_state_shares": {"O": 0.41, "Si": 0.0, "Hf": 0.58, "Sr": 0.01, "Ca": 0.0}, "threshold_shift_V": 0.272, "largest_force_left_eV_per_angstrom": 0.173, "dopants": {"Ca": {"effective_coordination_number": 4.38, "oxygen_bond_angstrom": 2.344, "share_of_its_oxygens_on_Si": 0.7, "share_of_its_oxygens_on_Hf": 0.3}, "Sr": {"effective_coordination_number": 5.14, "oxygen_bond_angstrom": 2.511, "share_of_its_oxygens_on_Si": 0.65, "share_of_its_oxygens_on_Hf": 0.5}}, "Si_O_Si_bridges": 40, "oxygens_on_one_Si": 16, "O_O_bonds": 0}, "structure_from_the_learned_potentials": {"cell_angstrom": [10.5, 10.5, 29.0], "elements": "O Si O Si O O Si Si O Si O Si O O O O Si O O O O Si Si O O O Si O O O O O Si O O O O Si O O O O Si O O Si Si Si O O O Si O O Si O O O O O O Si Si O O O O O Si Si Si Si O O O O O Hf O Hf O Hf O O O O Hf O O O Hf O O O Hf Hf O O O O O Hf O O O Hf O O O O O Hf Hf Hf Hf Hf Hf O O Hf O O O O Hf Hf O Hf O O Hf O Hf O O O O Hf Hf Hf O O O O O Sr O Ca O Sr Sr Sr O O O O O Ca Sr Sr", "tags": "1100011110000011101010000110011010101000100101000000110010011111111111001212111211112212122112111112212212221221121221222122121222221111221212111111111111111111", "positions_angstrom": [[9.305, 3.301, 14.269], [7.149, 3.534, 10.858], [5.775, 4.204, 5.515], [0.482, 7.724, 6.158], [7.397, 4.171, 7.524], [2.709, 3.767, 10.016], [4.837, 8.513, 11.675], [0.134, 2.919, 15.106], [6.44, 2.799, 12.076], [7.151, 4.893, 6.078], [1.87, 5.605, 8.393], [2.647, 4.184, 8.404], [4.549, 8.046, 6.416], [10.038, 4.964, 7.389], [6.755, 2.57, 9.577], [6.81, 5.081, 10.405], [6.422, 6.547, 9.795], [0.224, 9.252, 5.614], [7.712, 7.557, 9.569], [6.677, 8.81, 7.529], [4.028, 9.246, 10.451], [1.114, 0.074, 6.066], [10.056, 5.0, 5.758], [2.691, 8.866, 8.319], [0.391, 0.531, 7.434], [1.257, 5.354, 11.752], [1.896, 3.889, 11.454], [0.072, 7.45, 7.733], [1.223, 1.496, 5.285], [10.195, 5.987, 9.88], [0.738, 2.723, 11.475], [8.544, 4.627, 5.254], [2.423, 9.059, 9.936], [0.797, 4.043, 5.278], [2.863, 3.641, 12.759], [3.434, 2.932, 5.569], [6.976, 10.078, 9.952], [5.918, 7.465, 7.047], [4.088, 4.281, 7.668], [10.306, 6.548, 5.276], [1.307, 9.115, 16.484], [8.363, 1.619, 7.619], [0.286, 5.98, 8.414], [8.783, 3.509, 11.023], [2.669, 10.062, 6.119], [8.293, 6.956, 16.221], [9.507, 0.617, 8.242], [7.537, 9.067, 8.874], [5.611, 6.534, 8.339], [2.092, 7.518, 6.106], [8.942, 9.605, 8.346], [4.738, 3.371, 6.472], [9.217, 1.053, 12.067], [9.839, 1.435, 9.601], [7.131, 2.637, 8.009], [1.788, 3.089, 7.531], [8.765, 8.483, 16.672], [5.706, 2.26, 7.242], [6.842, 6.506, 6.11], [3.716, 8.258, 15.162], [3.905, 3.85, 15.342], [9.742, 2.159, 11.034], [2.934, 7.577, 13.967], [5.658, 7.25, 11.037], [2.945, 5.962, 14.166], [1.669, 7.679, 10.498], [3.709, 7.846, 12.581], [1.674, 10.303, 10.539], [2.818, 4.348, 14.27], [0.527, 6.693, 11.116], [1.808, 2.898, 5.894], [3.081, 8.616, 6.754], [5.322, 2.591, 19.198], [2.05, 9.022, 23.742], [7.112, 6.644, 15.192], [5.55, 9.02, 23.738], [10.467, 8.355, 19.071], [0.535, 6.496, 19.579], [9.003, 5.575, 19.991], [3.801, 2.622, 23.304], [0.176, 0.33, 18.102], [1.762, 9.308, 18.376], [5.879, 1.874, 15.709], [5.312, 7.435, 18.766], [3.803, 4.092, 21.913], [7.302, 4.091, 21.922], [9.063, 4.191, 18.015], [2.059, 6.579, 23.687], [2.386, 7.469, 18.921], [0.3, 4.095, 21.926], [7.3, 2.618, 23.309], [10.172, 3.135, 16.708], [7.356, 0.406, 18.128], [9.05, 6.578, 23.694], [3.892, 6.086, 19.429], [0.304, 1.545, 19.689], [3.642, 1.996, 17.429], [7.561, 8.472, 19.272], [2.102, 5.279, 20.112], [2.054, 3.771, 23.734], [7.304, 1.366, 21.723], [9.007, 9.657, 18.4], [3.808, 6.62, 21.728], [0.292, 1.369, 21.728], [0.854, 1.539, 14.806], [5.553, 5.209, 22.21], [0.298, 9.34, 21.928], [7.303, 6.618, 21.732], [5.685, 5.344, 20.141], [3.799, 9.34, 21.922], [9.048, 3.769, 23.742], [5.218, 3.142, 16.987], [3.679, 1.374, 19.407], [3.802, 7.871, 23.315], [10.48, 8.472, 15.164], [0.3, 7.874, 23.322], [9.05, 5.21, 22.218], [1.933, 0.078, 20.086], [5.551, 1.326, 23.674], [7.3, 7.87, 23.318], [3.799, 1.365, 21.722], [9.167, 2.796, 19.472], [7.302, 9.338, 21.924], [5.552, 6.576, 23.688], [5.775, 9.391, 18.486], [0.299, 2.622, 23.312], [7.964, 6.078, 17.611], [5.551, 10.454, 22.205], [0.302, 6.621, 21.736], [9.048, 9.021, 23.746], [2.049, 10.457, 22.211], [5.548, 3.768, 23.735], [7.211, 6.551, 19.579], [5.57, 0.261, 20.081], [7.218, 3.366, 17.836], [9.678, 6.58, 15.392], [2.048, 1.33, 23.679], [9.048, 10.458, 22.212], [7.167, 1.817, 19.508], [2.053, 5.211, 22.212], [1.975, 2.556, 19.408], [9.046, 1.327, 23.685], [3.727, 10.044, 18.294], [4.193, 5.085, 17.759], [9.9, 7.261, 12.097], [4.084, 0.105, 15.761], [0.22, 5.408, 18.011], [5.456, 0.856, 10.83], [9.43, 9.666, 14.09], [8.286, 9.154, 11.97], [8.814, 5.433, 13.393], [2.041, 3.927, 17.356], [5.797, 9.165, 16.617], [1.305, 4.115, 14.899], [5.768, 9.626, 12.385], [9.051, 0.251, 20.145], [1.452, 8.23, 13.807], [5.119, 7.005, 16.24], [0.937, 0.218, 12.809], [7.712, 1.51, 14.136]]}, "structure_after_r2SCAN": {"cell_angstrom": [10.5, 10.5, 29.0], "elements": "O Si O Si O O Si Si O Si O Si O O O O Si O O O O Si Si O O O Si O O O O O Si O O O O Si O O O O Si O O Si Si Si O O O Si O O Si O O O O O O Si Si O O O O O Si Si Si Si O O O O O Hf O Hf O Hf O O O O Hf O O O Hf O O O Hf Hf O O O O O Hf O O O Hf O O O O O Hf Hf Hf Hf Hf Hf O O Hf O O O O Hf Hf O Hf O O Hf O Hf O O O O Hf Hf Hf O O O O O Sr O Ca O Sr Sr Sr O O O O O Ca Sr Sr", "tags": "1100011110000011101010000110011010101000100101000000110010011111111111001212111211112212122112111112212212221221121221222122121222221111221212111111111111111111", "positions_angstrom": [[9.556, 3.052, 14.24], [7.15, 3.532, 10.806], [5.775, 4.204, 5.515], [0.482, 7.724, 6.158], [7.397, 4.171, 7.524], [2.709, 3.704, 9.974], [4.887, 8.378, 11.668], [0.439, 2.663, 14.954], [6.316, 2.96, 12.006], [7.151, 4.893, 6.078], [1.87, 5.605, 8.393], [2.647, 4.184, 8.404], [4.549, 8.046, 6.416], [10.038, 4.964, 7.389], [6.779, 2.526, 9.568], [6.948, 5.08, 10.308], [6.536, 6.539, 9.728], [0.224, 9.252, 5.614], [7.82, 7.524, 9.444], [6.677, 8.81, 7.529], [4.003, 9.027, 10.483], [1.114, 0.074, 6.066], [10.056, 5.0, 5.758], [2.691, 8.866, 8.319], [0.391, 0.531, 7.434], [1.352, 5.253, 11.751], [1.932, 3.771, 11.42], [0.072, 7.45, 7.733], [1.223, 1.496, 5.285], [10.222, 5.931, 9.899], [0.742, 2.648, 11.481], [8.544, 4.627, 5.254], [2.425, 8.982, 9.93], [0.797, 4.043, 5.278], [3.014, 3.457, 12.613], [3.434, 2.932, 5.569], [6.968, 9.988, 10.03], [5.918, 7.465, 7.047], [4.088, 4.281, 7.668], [10.306, 6.548, 5.276], [1.262, 8.35, 16.295], [8.363, 1.619, 7.619], [0.286, 5.98, 8.414], [8.769, 3.366, 11.087], [2.669, 10.062, 6.119], [8.459, 6.376, 16.018], [9.507, 0.617, 8.242], [7.537, 9.067, 8.874], [5.611, 6.534, 8.339], [2.092, 7.518, 6.106], [8.942, 9.605, 8.346], [4.738, 3.371, 6.472], [9.28, 0.865, 12.121], [9.822, 1.372, 9.634], [7.131, 2.637, 8.009], [1.788, 3.089, 7.531], [8.965, 7.884, 16.448], [5.706, 2.26, 7.242], [6.842, 6.506, 6.11], [3.812, 8.0, 15.084], [4.232, 3.37, 15.12], [9.754, 2.019, 11.106], [3.137, 7.22, 13.884], [5.94, 7.304, 11.032], [3.322, 5.634, 14.246], [1.598, 7.66, 10.548], [3.955, 7.406, 12.517], [1.74, 10.282, 10.478], [3.129, 4.013, 14.163], [0.546, 6.573, 11.178], [1.808, 2.898, 5.894], [3.081, 8.616, 6.754], [5.757, 2.046, 18.936], [2.469, 8.488, 23.452], [7.217, 6.085, 15.053], [5.969, 8.486, 23.448], [10.896, 7.875, 18.894], [0.953, 6.007, 19.298], [9.405, 5.066, 19.719], [4.22, 2.088, 23.014], [0.597, -0.172, 17.791], [2.169, 8.784, 18.006], [6.336, 1.494, 15.488], [5.698, 6.966, 18.48], [4.222, 3.558, 21.623], [7.722, 3.557, 21.632], [9.438, 3.719, 17.866], [2.478, 6.045, 23.396], [2.788, 6.958, 18.582], [0.719, 3.561, 21.635], [7.719, 2.084, 23.018], [10.539, 2.63, 16.584], [7.837, -0.11, 17.759], [9.469, 6.044, 23.403], [4.3, 5.618, 19.175], [0.717, 1.003, 19.402], [4.074, 1.512, 17.162], [7.957, 7.981, 18.992], [2.516, 4.773, 19.811], [2.473, 3.237, 23.444], [7.724, 0.832, 21.432], [9.468, 9.08, 18.102], [4.228, 6.086, 21.438], [0.712, 0.835, 21.437], [1.021, 1.235, 14.578], [5.972, 4.675, 21.92], [0.717, 8.806, 21.638], [7.722, 6.084, 21.441], [6.082, 4.851, 19.858], [4.218, 8.806, 21.631], [9.468, 3.235, 23.452], [5.624, 2.707, 16.791], [4.102, 0.819, 19.108], [4.221, 7.337, 23.024], [10.586, 7.823, 14.823], [0.719, 7.34, 23.031], [9.47, 4.676, 21.928], [2.341, -0.491, 19.774], [5.971, 0.792, 23.384], [7.72, 7.336, 23.028], [4.218, 0.831, 21.432], [9.58, 2.273, 19.272], [7.722, 8.804, 21.634], [5.971, 6.042, 23.397], [6.197, 8.896, 18.117], [0.718, 2.088, 23.022], [8.243, 5.5, 17.409], [5.97, 9.92, 21.915], [0.722, 6.087, 21.446], [9.468, 8.488, 23.456], [2.468, 9.924, 21.921], [5.967, 3.234, 23.444], [7.592, 6.082, 19.33], [6.004, -0.294, 19.763], [7.658, 2.798, 17.598], [9.778, 5.963, 15.131], [2.468, 0.796, 23.388], [9.468, 9.924, 21.922], [7.618, 1.252, 19.216], [2.473, 4.677, 21.922], [2.399, 2.002, 19.174], [9.466, 0.793, 23.395], [4.125, 9.531, 17.938], [4.6, 4.599, 17.512], [9.898, 7.039, 12.212], [4.657, -0.245, 15.295], [0.591, 4.95, 17.732], [5.615, 0.913, 11.046], [9.58, 9.284, 14.047], [8.218, 8.934, 12.01], [8.668, 4.935, 13.221], [2.437, 3.422, 17.207], [6.181, 8.679, 16.246], [1.633, 3.802, 14.83], [5.629, 9.559, 12.494], [9.452, -0.288, 19.834], [1.65, 7.758, 13.573], [5.229, 6.541, 15.986], [0.996, -0.141, 12.708], [8.541, 0.896, 14.858]]}, "run_times": ["melt and quench of 2 cells with the learned potential PET-MAD, 64 runs (160 atoms): 2,532 to 5,174 s each on 4 vCPUs (AMD EPYC, Intel Xeon).", "r²SCAN relaxation, 127 runs (160 atoms): 103 to 1,049 s each on 16 vCPUs (AMD EPYC, Intel Xeon).", "HSE06 single point, 4 runs (160 atoms): 415 to 643 s each on 16 vCPUs (AMD EPYC)."]}